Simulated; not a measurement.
{"formula": "MgGeN2", "space_group": "I-42d", "property": "point defect", "of": {"defect": "Ge on N's site"}, "method": {"name": "HSE06 supercell at one k-point, with the atoms held where r²SCAN left them after a search in PBEsol, and corrected for its size", "program": "VASP 6.6.1, with our DFT code for the band gap and the permittivities, and pydefect 0.10.1 for the correction"}, "notes": ["Charges from +3 to −1 were calculated, in a supercell of 80 atoms whose images lie 9.8 Å apart. There, at one mean-value k-point, away from Γ, VASP relaxed 17 defect structures with PBEsol, and then, with r²SCAN, the best at each charge that the defect held. A relaxation stops, often at its first step in the second functional, once it is predicted to gain under 4 meV more in the first or 8 meV in the second, and that gain is counted. One that runs out of steps may have up to 50 meV left. The size correction (after Kumagai and Oba) uses a static permittivity of 8.3 to 9.7 by axis.", "Each charge's spin was chosen at a k-point that splits degenerate levels, and in PBEsol unless another came close there, so a higher one may be the true one. Only the nearest neighbours are listed, so longer bonds may be left out.", "The remaining notes are on the crystal's structure and ground state.", "The gap in r²SCAN is typically 20 to 30% too narrow, by our tests."], "caution": "Some of these results are doubtful; see the notes after them.", "values": {"host_band_gap_eV": 3.96, "stable_charges": null, "transition_levels": [{"charges": "+3/+1", "above_valence_band_eV": 0.96, "below_conduction_band_eV": 3.0}, {"charges": "+1/0", "above_valence_band_eV": 1.54, "below_conduction_band_eV": 2.42}, {"charges": "0/-1", "above_valence_band_eV": 2.74, "below_conduction_band_eV": 1.22}]}, "structure": {"cell": {"a": 4.681, "c": 8.559}, "sites": [["Mg", "4a", 0, 0, 0], ["Ge", "4b", 0, 0, 0.5], ["N", "8d", 0.2889, 0.25, 0.125]], "relaxed_in": "r²SCAN", "starting_structure": "a calculated one from the Alexandria database"}, "ground_state": {"method": "r²SCAN", "program": "our DFT code", "energy_above_hull_meV_per_atom": 27, "magnetic_order": "none"}, "notes_on_the_results": {"notes": ["VASP then ran HSE06 on five of the defect's structures and on the perfect cell, with the atoms held. Those are the states that were stable in r²SCAN or might become so, and the hybrid hasn't tested any other charge. The valence-band top is the perfect cell's highest level, moved by r²SCAN's step from its k-point to the true top, and the gap of 4.0 eV is HSE06's by our DFT code.", "The study in r²SCAN has these doubts. A separate search, for the crystal's doping limits, found this defect lower, with a formation energy at the valence-band top of 1.22 eV at a charge of +5 and 0.81 eV at +4. So which charges are stable isn't settled, nor is any level or energy that this undercuts. The hybrid ran only on its structures, so a level beside a charge of +5 and +4 isn't settled here either.", "As the Fermi level rises through the gap, the defect's charge seems to go from +3 to +1, then 0, then −1. (+3/+1) lies 0.96 eV above the valence-band top and 3.00 eV below the conduction-band bottom. It takes more than one electron at once (negative U), and there the charge +2 lies 0.21 eV higher. (+1/0) lies 1.54 eV above the valence-band top and 2.42 eV below the conduction-band bottom. (0/−1) lies 2.74 eV above the valence-band top and 1.22 eV below the conduction-band bottom.", "Counting from the valence-band top, the study from r²SCAN's energies, in the same gap, has (+3/+1) at 0.90 eV; (+1/0) at 1.61 eV; (0/−1) at 2.79 eV.", "At a charge of −1, it has 2 Ge at 2.22 Å and 2 Mg at 2.36 Å, where N had 2 Ge at 1.87 Å and 2 Mg at 2.08 Å, and lies 0.3 Å off the site. At a charge of 0, with one unpaired electron and 58% of the atoms' spin on one Ge, it has 2 Ge at 2.26 Å and 2 Mg at 2.43 Å, where N had 2 Ge at 1.87 Å and 2 Mg at 2.08 Å, and lies 0.3 Å off the site. At a charge of +1, with two unpaired electrons and 50% of the atoms' spin on one Ge, it has 2 Ge at 2.30 Å and 2 Mg at 2.50 Å, where N had 2 Ge at 1.87 Å and 2 Mg at 2.08 Å. At a charge of +3, it has 3 N at 2.00 to 2.06 Å, where N had 2 Ge at 1.87 Å and 2 Mg at 2.08 Å (of which 2 Mg are now 2.48 to 2.61 Å away and 2 Ge are now 2.63 to 3.56 Å away), and lies 1.7 Å off the site, and one Mg atom has moved 0.9 Å away from the defect's site.", "In r²SCAN another spin lay about as low at a charge of +1. The hybrid wasn't run with that spin, so such a charge may be more stable than it seems here.", "HSE06 often makes so wide a gap too narrow, by a few tenths of an eV or, in the widest, by over 2 eV, so levels may lie further from one edge or both than is given, and one just inside the true gap may be missed.", "The remaining notes are on the crystal's structure and ground state.", "The crystal lies 27 meV per atom above another structure of this formula, one from the Materials Project in space group Pna2_1."], "on_the_method": {"known_error": "This sort of defect wasn't checked systematically, but donors' levels deeper than 0.1 eV were 0.3 eV from measured ones on average, and anion vacancies' 0.5 eV."}}, "run_times": {"this_property": ["Our DFT code, r²SCAN single point (8 atoms, 5×5×5 k-mesh): 5 s on 4 vCPUs (AMD EPYC).", "Our DFT code, HSE06 single point with band energies (8 atoms, 75 k-points, bands at 2 k-points): 18 s on 16 vCPUs (AMD EPYC).", "Our DFT code, r²SCAN single point with band energies (8 atoms, 6×6×6 k-mesh, bands at 4 k-points): 6 s on 4 vCPUs (AMD EPYC).", "Our DFT code, r²SCAN DFPT Γ-point phonons, permittivity and Born charges with their ground state (8 atoms, 5×5×5 k-mesh, further k-points of its own for the field's response): 35 s on 4 vCPUs (AMD EPYC).", "pydefect, finite-size charge corrections, 23 runs: 2 to 3 s each on 4 vCPUs, summing to 55 s.", "Its runs, timed or not, include those on the perfect crystal, and the semilocal search for the defect's structures."]}}